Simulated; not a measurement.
{"formula": "InSiTe3", "space_group": "P-31m", "property": "refractive index and optical absorption", "method": {"name": "r²SCAN+rVV10 by independent particles, moved to HSE06's gap, without excitons, local fields, phonons or spin–orbit coupling", "program": "dft", "known_error": "In our tests on 54 crystals with direct gaps over 1.2 eV, it missed the refractive index measured below the gap by 3% on average, while Abbe numbers were about a quarter too high, and absorption near the edge was often only half the measured."}, "notes": ["Local fields would lower the index and the absorption most for light polarised perpendicular to its layers. In our tests on four layered semiconductors, that index less the one within the layers was 0.2 to 0.6 too high, so a large birefringence may be half the real one, and a small one many times too small or of the wrong sign. If p, d or f levels of Te form a band edge, spin–orbit coupling mixes them, which can brighten a weak or forbidden transition, though not one that parity forbids.", "Coordinates of k are in the reciprocal axes of the conventional cell.", "The remaining notes are on the crystal's structure and ground state.", "Without spin–orbit coupling, a narrow gap in r²SCAN+rVV10 of a compound of Sb, Te, Hg or Tl can be too wide as well as too narrow.", "With spin–orbit coupling a gap in r²SCAN+rVV10 is usually too narrow, so it needn't be nearer the real one than the gap without."], "caution": "Some of these results are doubtful; see the notes after them.", "values": {"refractive_index_at_long_wavelengths": 3.32, "electronic_permittivity": 11.0, "refractive_index_at_589_nm": 3.88, "refractive_index_at_589_nm_by_polarisation": {"across c": 4.22, "along c": 3.11}, "birefringence_at_long_wavelengths": 0.313, "birefringence_at_589_nm": 1.108, "abbe_number": null, "onset_of_direct_absorption_at_1_per_μm_eV": 1.59, "onset_above_band_gap_eV": 0.63, "onset_of_direct_absorption_at_10_per_μm_eV": 1.82, "direct_absorption_at_589_nm_per_μm": 22, "efficiency_of_an_ideal_solar_cell_0.5_μm_thick_by_direct_absorption_percent": 17.5}, "structure": {"cell": {"a": 7.077, "c": 7.213}, "sites": [["In", "2c", "1/3", "2/3", 0], ["Si", "2e", 0, 0, 0.1602], ["Te", "6k", 0.3388, 0, 0.2626]], "relaxed_in": "r²SCAN+rVV10", "starting_structure": "a calculated one from the Materials Project"}, "ground_state": {"method": "r²SCAN+rVV10", "program": "dft", "energy_above_hull_meV_per_atom": 0, "magnetic_order": "none"}, "notes_on_the_results": {"notes": ["Every transition is moved up by 0.32 eV, which makes the least direct gap 1.26 eV, as in HSE06. The band gap in HSE06 is 0.95 eV, and without phonons nothing is absorbed between the two.", "The transition across r²SCAN+rVV10's least direct gap, at a point near k = (0.64, −0.28, 0.27), is weak: its Kane energy 2|p|²/m is 0.02 eV, as a mean over polarisations (0.04 across c and 0.00 along c). The first transition at that point whose mean Kane energy is 1 eV or more lies 0.97 eV higher.", "Direct absorption that is under 1 per μm, but can still matter in a thick piece, begins at the least direct gap of 1.26 eV.", "The polarisations' onsets lie close together: their spread, from where one reaches 1 per μm to where all do, is 0.08 eV.", "Up to 8 eV, the mean ε₂, smoothed, has peaks of 14 at 3.6 eV and 14 at 5.2 eV.", "Light of 589 nm lies above the direct gap, so the index there is the real part of a complex one, which we haven't tested and which can change fast with the wavelength. The mean index doesn't rise from 656 nm to 486, where it is 4.18 and 3.97, so it has no Abbe number.", "Sunlight (AM1.5G) offers 50.7 mA/cm² above the band gap of 0.95 eV, of which a film 500 nm thick on a mirror, with no reflection at its front, absorbs 29.1. With only the radiative loss of a perfect absorber with that gap, a film's efficiency would be 17.5%. That counts only direct absorption. With so indirect a gap a real film also absorbs with a phonon's help, as silicon does, and could be far more efficient.", "Spin–orbit coupling, which is left out, narrows the least direct gap by 0.07 eV, and may move the onsets by as much.", "The onsets share the error of HSE06's gap. In our tests on 27 semiconductors to which it gave under 1 eV, HSE06 missed the measured gap by 0.2 eV on average."]}, "run_times": {"this_property": ["HSE06 single point with band energies (10 atoms, 4×4×4 k-mesh, bands at 3 k-points): 2.7 min on 16 vCPUs (Intel Xeon).", "r²SCAN+rVV10 single point with independent-particle optics, 2 runs (10 atoms, 5×5×5 k-mesh): 17 s (1 k-point for the optics, 17 empty bands) and 6.7 min (55 empty bands) on 4 vCPUs (AMD EPYC).", "Together these used 70 vCPU-minutes."]}}